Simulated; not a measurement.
{"material": "amorphous SiO₂/largely crystalline HfO₂ with an oxide layer of Mg, at 3.6×10¹⁴ cations/cm²", "family": "thinner and thicker dipole layers between amorphous silica and largely crystalline hafnia", "design": {"dopant": "Mg", "codopant": null, "share": 50, "cations": 4}, "added_cations_1e14_per_cm2": {"Mg": 3.63}, "method": "Learned potentials made this structure. NEP89 quenched the two films, and PET-MAD relaxed them, and then, with every mass set to 25 u, melted the middle of the stack at 5000 K, held it at 3200 K for 4.5 ps, cooled it to 1400 K in 9 ps and then to 100 K, and relaxed it. r²SCAN at 500 eV (PAW, Γ point, dipole correction) then relaxed it for up to 12 steps, towards 0.12 eV/Å. Atoms tagged 0 stayed where the potentials put them, and those tagged 2 moved as one body. The undoped stacks' and crystalline oxides' values were calculated beforehand in the DFT code, with the same PAW files. A threshold shift is the vacuum step of a blank, which is the same stack with a layer of HfO₂, less this stack's. The blank's layer has as many cations as this one. What HSE06 adds to the blank is taken from a blank with eight. No cell was tested for whether bonds still join the silica to the hafnia.", "check_against_measurements": "At this dose the method failed its check. With La, Al and Y, mean shifts from the blank were 0.165 V off, where predicting no shift gives 0.166, though the three came out in the measured order. From the stack with no layer, which wasn't the check's zero, they were 0.05 V off. The measured values were interpolated or scaled from other doses, and the other elements and quantities are unchecked at this one. Measured with Mg alone, in other stacks: −0.2 V (Ritzenthaler et al., ICICDT 2015) and −0.5 V (Sato et al., VLSI Symposium 2008), both at unknown doses.", "limits": "There is no silicon channel, gate metal or fixed charge, and the layer was put at the interface by hand. The potentials have no explicit long-range electrostatics. PET-MAD's energies favour large dipoles more than r²SCAN's do, so it probably exaggerates differences between layers. The slab's free faces can set its gap. The melt's height is fixed by an assumed volume for each oxide, which the added thickness mostly repeats.", "note": "This is one small glass. Its step scatters from glass to glass by 0.6 to 1.2 V, depending on the layer, so only the mean of many is a prediction. A state's shares are as the DFT code divides it among the atoms, and another division would give other shares.", "zero_of_the_shifts": "The blank only adds HfO₂ to HfO₂, which should shift nothing, yet its vacuum step lies 0.21 ± 0.05 V from that of the stack with no layer, for an unknown cause. So the zero of these shifts is unsure by about that much, and those from the blank were mostly more negative than the measured ones.", "threshold_shift_of_all_cells_V": {"mean": -0.235, "standard_error": 0.078, "cells": 127, "mean_from_the_stack_with_no_layer": -0.021}, "r2SCAN": {"vacuum_step_hafnia_less_silica_eV": -3.361, "slab_gap_eV": 2.881, "highest_filled_state_shares": {"O": 0.96, "Si": 0.03, "Hf": 0.0, "Mg": 0.01}, "lowest_empty_state_shares": {"O": 0.4, "Si": 0.0, "Hf": 0.6, "Mg": 0.0}, "threshold_shift_V": 1.509, "largest_force_left_eV_per_angstrom": 0.107, "dopants": {"Mg": {"effective_coordination_number": 3.78, "oxygen_bond_angstrom": 1.988, "share_of_its_oxygens_on_Si": 0.55, "share_of_its_oxygens_on_Hf": 0.55}}, "Si_O_Si_bridges": 42, "oxygens_on_one_Si": 13, "O_O_bonds": 0}, "structure_from_the_learned_potentials": {"cell_angstrom": [10.5, 10.5, 27.0], "elements": "O O O O Si O Si O O O O O Si O O Si Si Si O Si Si O O O Si O Si O O Si O O O Si O O O O O Si Si O O Si O O O O O Si Si O O O O O O Si Si O Si O O O Si Si O O Si O O Si O O Hf Hf O O O O O O O O O Hf Hf O Hf O Hf Hf Hf Hf O O Hf O Hf O O O O O O O O Hf Hf O Hf Hf Hf O O O Hf O O O O O O Hf O Hf O O O O O O Hf Hf O O O Hf O O O O Hf Hf Mg Mg Mg Mg O O O O", "tags": "10110000110111101011100100001110110111110001000101110100000011100101001011211212112221121211122221221211121222221122222121121111121221211112221211111111", "positions_angstrom": [[7.209, 8.956, 18.102], [8.443, 6.073, 7.69], [8.591, 4.706, 13.28], [6.204, 0.304, 12.226], [9.724, 2.888, 8.171], [2.887, 0.908, 7.876], [4.263, 3.494, 6.843], [10.034, 6.24, 5.68], [0.903, 9.166, 9.919], [2.38, 9.832, 11.962], [4.219, 4.968, 6.176], [9.816, 6.441, 10.149], [3.199, 1.911, 9.171], [3.227, 7.925, 10.26], [1.889, 5.699, 9.947], [7.697, 0.242, 5.701], [2.199, 1.092, 11.296], [8.454, 5.959, 6.056], [8.6, 0.191, 11.254], [5.193, 7.658, 14.8], [5.962, 9.321, 17.045], [3.634, 6.554, 8.038], [2.22, 6.694, 5.874], [0.532, 0.945, 11.413], [1.938, 1.7, 6.789], [7.77, 4.581, 5.466], [6.352, 8.117, 5.96], [4.83, 7.526, 5.816], [7.629, 4.963, 9.964], [7.155, 9.967, 11.196], [9.104, 2.76, 11.583], [3.028, 2.708, 6.087], [8.915, 8.833, 8.88], [8.881, 5.491, 9.168], [8.655, 2.882, 6.984], [9.373, 1.751, 9.285], [6.4, 7.006, 13.862], [4.482, 5.583, 10.407], [1.995, 2.414, 10.17], [9.596, 1.389, 10.843], [7.491, 9.409, 8.344], [9.236, 10.458, 5.257], [0.541, 7.594, 7.775], [1.959, 8.568, 11.018], [6.641, 9.567, 5.228], [3.904, 3.24, 8.436], [10.012, 4.357, 8.806], [6.664, 9.883, 9.662], [6.643, 8.289, 7.543], [3.368, 6.392, 9.652], [9.767, 3.759, 12.621], [4.037, 6.564, 15.047], [7.672, 0.173, 7.335], [7.307, 8.43, 11.76], [0.144, 10.117, 7.542], [0.609, 8.67, 5.373], [5.844, 3.1, 6.672], [0.024, 8.908, 8.623], [0.727, 7.261, 6.174], [7.322, 1.73, 5.149], [0.675, 6.039, 10.956], [5.752, 3.788, 12.668], [1.165, 7.365, 11.81], [1.306, 0.767, 5.617], [0.179, 10.134, 5.912], [7.63, 8.009, 13.285], [0.671, 2.4, 7.59], [10.307, 2.889, 13.906], [3.73, 6.478, 6.441], [7.495, 7.1, 5.414], [3.695, 0.894, 10.387], [7.357, 3.101, 6.055], [3.263, 3.368, 16.659], [0.356, 4.825, 12.05], [7.42, 7.272, 21.423], [1.607, 3.282, 17.911], [9.854, 9.263, 18.232], [8.568, 2.022, 21.851], [9.765, 5.808, 18.303], [8.894, 3.774, 20.038], [10.372, 1.937, 18.21], [2.419, 1.416, 18.021], [3.318, 5.518, 21.849], [0.92, 3.769, 19.845], [0.881, 9.022, 21.804], [1.025, 0.038, 17.376], [6.929, 3.879, 14.226], [8.569, 9.02, 21.851], [6.52, 3.554, 17.637], [6.169, 3.774, 19.839], [3.964, 1.365, 16.658], [9.56, 5.964, 14.836], [0.778, 6.954, 17.45], [7.42, 3.772, 21.425], [3.324, 9.026, 21.848], [6.128, 9.024, 21.792], [4.76, 9.024, 20.318], [0.971, 6.164, 15.462], [10.012, 9.023, 20.329], [3.323, 2.023, 21.847], [8.516, 4.392, 15.771], [3.639, 3.772, 20.03], [7.666, 2.047, 14.5], [7.626, 9.329, 14.199], [5.921, 7.89, 16.281], [3.644, 7.273, 20.038], [5.788, 3.886, 15.835], [4.759, 2.024, 20.318], [7.423, 0.271, 21.424], [0.879, 2.024, 21.806], [10.011, 2.023, 20.33], [2.173, 3.771, 21.428], [8.396, 0.187, 17.767], [2.764, 3.98, 14.066], [8.892, 7.275, 20.033], [6.123, 5.523, 21.795], [2.173, 7.272, 21.429], [6.17, 7.271, 19.837], [0.922, 7.275, 19.844], [6.802, 5.508, 17.947], [3.643, 0.275, 20.031], [2.056, 5.416, 17.669], [7.974, 2.213, 17.425], [2.178, 0.272, 21.43], [4.665, 1.359, 14.686], [8.013, 6.97, 18.006], [9.144, 7.186, 16.352], [2.176, 0.636, 15.592], [5.128, 2.179, 18.144], [0.876, 5.527, 21.796], [1.687, 8.685, 17.24], [8.566, 5.525, 21.848], [4.757, 5.522, 20.32], [2.808, 5.117, 15.594], [6.127, 2.025, 21.792], [4.55, 9.908, 17.493], [0.715, 3.331, 16.148], [9.398, 2.527, 15.867], [9.726, 0.472, 16.248], [8.896, 0.272, 20.039], [0.922, 0.271, 19.849], [6.171, 0.272, 19.838], [6.436, 0.388, 14.181], [10.007, 5.526, 20.324], [4.078, 2.928, 13.096], [1.645, 2.373, 14.395], [6.048, 4.784, 10.908], [3.22, 10.38, 13.792], [6.762, 0.081, 16.359], [4.756, 9.152, 14.313], [2.665, 1.622, 12.806], [9.03, 7.263, 13.504]]}, "structure_after_r2SCAN": {"cell_angstrom": [10.5, 10.5, 27.0], "elements": "O O O O Si O Si O O O O O Si O O Si Si Si O Si Si O O O Si O Si O O Si O O O Si O O O O O Si Si O O Si O O O O O Si Si O O O O O O Si Si O Si O O O Si Si O O Si O O Si O O Hf Hf O O O O O O O O O Hf Hf O Hf O Hf Hf Hf Hf O O Hf O Hf O O O O O O O O Hf Hf O Hf Hf Hf O O O Hf O O O O O O Hf O Hf O O O O O O Hf Hf O O O Hf O O O O Hf Hf Mg Mg Mg Mg O O O O", "tags": "10110000110111101011100100001110110111110001000101110100000011100101001011211212112221121211122221221211121222221122222121121111121221211112221211111111", "positions_angstrom": [[7.297, 9.507, 17.958], [8.443, 6.073, 7.69], [8.644, 5.028, 13.114], [6.167, 0.659, 12.117], [9.724, 2.888, 8.171], [2.887, 0.908, 7.876], [4.263, 3.494, 6.843], [10.034, 6.24, 5.68], [0.9, 9.237, 9.912], [2.382, 9.962, 11.934], [4.219, 4.968, 6.176], [9.843, 6.515, 10.101], [3.186, 1.926, 9.143], [3.235, 8.027, 10.227], [1.902, 5.791, 9.897], [7.697, 0.242, 5.701], [2.17, 1.188, 11.252], [8.454, 5.959, 6.056], [8.562, 0.318, 11.279], [5.27, 8.039, 14.784], [5.976, 9.789, 16.972], [3.634, 6.554, 8.038], [2.22, 6.694, 5.874], [0.503, 1.055, 11.48], [1.938, 1.7, 6.789], [7.77, 4.581, 5.466], [6.352, 8.117, 5.96], [4.83, 7.526, 5.816], [7.692, 5.009, 9.981], [7.07, 10.21, 11.131], [9.091, 2.892, 11.564], [3.028, 2.708, 6.087], [8.909, 8.846, 8.91], [8.919, 5.521, 9.146], [8.655, 2.882, 6.984], [9.363, 1.778, 9.299], [6.51, 7.341, 13.93], [4.456, 5.679, 10.448], [1.922, 2.413, 10.072], [9.583, 1.491, 10.863], [7.491, 9.409, 8.344], [9.236, 10.458, 5.257], [0.541, 7.594, 7.775], [1.979, 8.677, 10.998], [6.641, 9.567, 5.228], [3.904, 3.24, 8.436], [10.012, 4.357, 8.806], [6.64, 10.016, 9.6], [6.643, 8.289, 7.543], [3.375, 6.482, 9.637], [9.752, 3.965, 12.523], [4.096, 6.965, 14.969], [7.672, 0.173, 7.335], [7.107, 8.699, 11.756], [0.144, 10.117, 7.542], [0.609, 8.67, 5.373], [5.844, 3.1, 6.672], [0.024, 8.908, 8.623], [0.727, 7.261, 6.174], [7.322, 1.73, 5.149], [0.707, 6.154, 10.896], [5.805, 3.997, 12.55], [1.202, 7.456, 11.788], [1.306, 0.767, 5.617], [0.179, 10.134, 5.912], [7.632, 8.392, 13.237], [0.671, 2.4, 7.59], [10.298, 3.163, 13.848], [3.73, 6.478, 6.441], [7.495, 7.1, 5.414], [3.713, 1.003, 10.398], [7.357, 3.101, 6.055], [3.319, 3.826, 16.419], [0.422, 4.946, 11.988], [7.429, 7.899, 21.187], [1.676, 3.86, 17.7], [9.881, 9.862, 18.018], [8.577, 2.65, 21.615], [9.85, 6.418, 18.074], [8.903, 4.401, 19.802], [10.42, 2.636, 17.928], [2.435, 1.959, 17.819], [3.326, 6.146, 21.612], [0.929, 4.397, 19.609], [0.89, 9.649, 21.567], [1.048, 0.569, 17.162], [6.944, 4.335, 14.077], [8.578, 9.648, 21.615], [6.583, 4.137, 17.447], [6.177, 4.402, 19.602], [4.013, 1.879, 16.51], [9.653, 6.386, 14.58], [0.855, 7.472, 17.133], [7.429, 4.4, 21.188], [3.332, 9.653, 21.611], [6.136, 9.651, 21.556], [4.768, 9.652, 20.082], [1.057, 6.684, 15.172], [10.02, 9.65, 20.093], [3.332, 2.65, 21.611], [8.556, 4.906, 15.62], [3.648, 4.4, 19.794], [7.663, 2.521, 14.436], [7.648, 9.738, 14.121], [5.995, 8.32, 16.268], [3.653, 7.9, 19.802], [5.807, 4.435, 15.687], [4.768, 2.652, 20.081], [7.432, 0.898, 21.188], [0.888, 2.651, 21.57], [10.02, 2.651, 20.094], [2.182, 4.398, 21.192], [8.381, 0.738, 17.566], [2.819, 4.318, 13.821], [8.901, 7.903, 19.797], [6.132, 6.15, 21.559], [2.182, 7.9, 21.192], [6.179, 7.898, 19.6], [0.931, 7.902, 19.608], [6.938, 6.071, 17.777], [3.652, 0.902, 19.795], [2.148, 5.953, 17.414], [7.978, 2.734, 17.305], [2.186, 0.899, 21.193], [4.698, 1.751, 14.552], [8.101, 7.557, 17.706], [9.259, 7.678, 16.07], [2.204, 1.105, 15.448], [5.158, 2.762, 17.949], [0.884, 6.154, 21.56], [1.716, 9.227, 17.006], [8.574, 6.152, 21.611], [4.766, 6.149, 20.084], [2.81, 5.509, 15.309], [6.136, 2.652, 21.555], [4.587, 10.308, 17.549], [0.803, 4.021, 15.929], [9.496, 3.095, 15.808], [9.735, 1.024, 16.082], [8.905, 0.9, 19.802], [0.93, 0.899, 19.612], [6.18, 0.899, 19.602], [6.5, 0.849, 14.05], [10.016, 6.153, 20.087], [4.08, 3.2, 12.852], [1.678, 2.723, 14.184], [6.06, 4.887, 10.778], [3.265, 10.669, 13.724], [6.674, 0.579, 16.234], [4.826, 9.523, 14.296], [2.678, 1.835, 12.703], [9.063, 7.676, 13.292]]}, "run_times": ["melt and quench of 2 cells with the learned potential PET-MAD, 64 runs (152 atoms): 2,771 to 5,399 s each on 4 vCPUs (AMD EPYC, Intel Xeon).", "r²SCAN relaxation, 128 runs (152 atoms): 72 to 537 s each on 16 vCPUs (AMD EPYC, Intel Xeon).", "HSE06 single point, 4 runs (152 atoms): 340 to 747 s each on 16 vCPUs (AMD EPYC, Intel Xeon)."]}